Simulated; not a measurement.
{"formula": "Fr2VCl5F", "space_group": "I4mm", "property": "effective masses", "method": {"name": "r²SCAN+U+rVV10 without spin–orbit coupling or phonons, as the bare bands' conductivity masses, averaged over each edge's carriers at 300 K", "program": "The DFT code and BoltzTraP2 26.3.1"}, "notes": ["A carrier's mass is the harmonic mean over directions.", "The distance to the next band is the least at one k-point, among the states within 0.1 eV of the edge.", "The masses are averaged over magnetic domains.", "Spin–orbit coupling on its heavy atoms can change the masses markedly.", "The moments are held in their order, which a real crystal may have lost at 300 K. Another order, even of nearly the same energy, can halve or double a heavy mass.", "These masses can depend strongly on the U, and with the same U two codes differed by a quarter in one of our tests. Real carriers in such a crystal may hop as small polarons, which are left out.", "The remaining notes are on the crystal's structure and ground state.", "Nearly all the compounds of Fr from which the hull is built are copies of like elements' compounds, so a missing competing phase is likelier than usual.", "In our tests on five chlorides and bromides, the gap in r²SCAN with a U was up to 1.5 eV too narrow. We have tested no fluoride, whose gap may be several eV too narrow.", "r²SCAN+U+rVV10 can choose the wrong magnetic order, or give one to a crystal that really has none.", "A U can give moments to a compound with one d electron that really has none, as it does the metal SrVO₃, and VO₂, whose ions really pair."], "caution": "Some of these results are doubtful; see the notes after them.", "structure": {"cell": {"a": 7.276, "c": 10.082}, "sites": [["Fr", "4b", 0, 0.5, 0], ["V", "2a", 0, 0, 0.2485], ["Cl", "2a", 0, 0, 0.4775], ["Cl", "8c", 0.2281, 0.2281, 0.2494], ["F", "2a", 0, 0, 0.0728]], "relaxed_in": "r²SCAN+U+rVV10 (U = 1 eV on V)", "starting_structure": "a guess, made by putting other elements into another crystal's structure, with its cell estimated from like compounds, by learned potentials and a fit to DFT's volumes"}, "values": {"electron_mass_mₑ": 20, "electron_masses_by_direction_mₑ": {"in the ab plane": 27, "along c": 13}, "electron_density_of_states_mass_mₑ": 12, "effective_density_of_conduction_states_at_300_K_per_cm3": 1e+21, "distance_to_the_next_conduction_band_of_its_spin_eV": 0.0, "hole_mass_mₑ": 8.6, "hole_masses_by_direction_mₑ": {"in the ab plane": 12, "along c": 5.8}, "hole_density_of_states_mass_mₑ": 6.6, "effective_density_of_valence_states_at_300_K_per_cm3": 4.3e+20, "distance_to_the_next_valence_band_of_its_spin_eV": 0.23}, "ground_state": {"method": "r²SCAN+U+rVV10", "program": "dft", "energy_above_hull_meV_per_atom": 1, "magnetic_order": "antiferromagnetic", "kind_of_order_is_decided_in_this_method": false}, "notes_on_the_results": {"notes": ["The gap of these bands, 1.35 eV, is well under HSE06's, 2.80, but HSE06 can overstate the gaps of such compounds, so either may be the nearer.", "The magnetic cell is twice as large as the crystal's primitive cell. That folds the bands, so the next band can be the same one, brought from another wavevector.", "The remaining notes are on the crystal's structure and ground state.", "The magnetic order is undecided, since the lowest states are too close to rank with confidence. The spins lie 7.2 Å or more apart and hardly couple, so they would be paramagnetic at all but the lowest temperatures.", "The gap depends on the order: in r²SCAN+U+rVV10 and on the same k-points, another state, with a net moment of 1.0 μB per formula unit, has a gap that is 0.06 eV narrower."], "on_the_method": {"known_error": "We have no test on magnets or on bands as narrow as its electrons' and holes', whose masses depend strongly on the functional and the U, and whose real carriers often hop as small polarons."}}, "run_times": {"this_property": ["r²SCAN+U+rVV10 single point with band energies, 5 runs (18 atoms, 72 k-points, spin-polarised): from 55 s (bands at 26 k-points) to 5.8 min (bands at 320 k-points) on 16 vCPUs, summing to 14 min.", "BoltzTraP2, band interpolation and Boltzmann transport (18 atoms, 12 bands, 121 irreducible k-points): 3 s on 4 vCPUs (AMD EPYC).", "Together these used 3.7 vCPU-hours."]}}